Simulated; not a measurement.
{"formula": "Sc2Mn3Ru", "space_group": "C2/m", "property": "magnetic moments under pressure", "method": {"name": "r²SCAN, from cells of slightly less and more volume with the shape and atoms relaxed, at 0 K", "program": "dft", "known_error": "In our tests of r²SCAN on three strongly magnetic metals, the net moment's fall with pressure was within 12% of the measured one in two of them, but three times too small in YFe₂, and in 29 crystals whose d ln m/d ln V was 1 or more, another meta-GGA found no magnetic order in half, and typically differed by a factor of two in the rest."}, "notes": ["r²SCAN can give V, Cr or Mn moments that are too large, or that the real metal lacks, and may then make it far too soft. In one test, on ten metals in which a third or more of the atoms were of those elements and had at least 1 μB, three bulk moduli were 24 to 43% below the measured ones, and the rest within 18%.", "The remaining notes are on the crystal's structure and ground state.", "r²SCAN can give a metal moments that are too large, or that the real one lacks, and can choose the wrong order.", "r²SCAN's large moments on Mn made several metals' volumes over 5% too large in our tests."], "structure": {"cell": {"a": 8.57, "b": 5.281, "c": 5.224, "beta": 124.06}, "sites": [["Sc", "4i", 0.3722, 0, 0.6222], ["Mn", "2a", 0, 0, 0], ["Mn", "4e", 0.25, 0.25, 0], ["Ru", "2c", 0, 0, 0.5]], "relaxed_in": "r²SCAN", "starting_structure": "a calculated one from the Alexandria database"}, "values": {"log_moment_slope_with_log_volume": 1.09, "hydrostatic_bulk_modulus_GPa": 94.6}, "ground_state": {"method": "r²SCAN", "program": "dft", "energy_above_hull_meV_per_atom": 3, "magnetic_order": "ferrimagnetic"}, "notes_on_the_results": {"notes": ["With 2% less and more volume (steps of 0.02 in ln V), and the shape and atoms relaxed, in the same magnetic order, the pressure changes by +1.98 and −1.81 GPa, which is a bulk modulus of 94.6 GPa. Each 1% of volume changes a by 0.41%, b by 0.35% and c by 0.28%, and the angles too.", "The integral of the spin density's size, which is 1.95 μB per atom, changes by −2.22% when squeezed and by +2.15% when stretched, so d ln m/d ln V is 1.09. The net moment changes by −0.031 and +0.037 μB per formula unit."]}, "run_times": {"this_property": ["r²SCAN relaxation in a fixed cell, 7 runs (6 atoms, 945 k-points, spin-polarised): from 15 s (2 steps) to 39 s (3 steps) on 16 vCPUs (AMD EPYC), summing to 3.3 min."]}}